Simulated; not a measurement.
{"formula": "PuAl3", "space_group": "Pm-3m", "property": "orbital make-up of the electronic states", "method": {"name": "r²SCAN, with Löwdin's projections of the states", "program": "our DFT code", "known_error": "In our tests on 61 crystals, our DFT code and VASP agreed within 0.05 eV on a centre and 1 point on a share nine times in ten, but another choice of orbitals often changes a share by 10 to 60% of itself, and typically moves a centre by 0.1 eV, or by 0.3 for an early metal's d and 0.7 for a metal's p."}, "notes": ["Our DFT code projects the states on free atoms' orbitals, made orthogonal by Löwdin's method, and our own script averages over energy, so counts and shares are approximate.", "A shell's centre is the mean energy of the middle 80% of its filled states, over all its element's atoms, and its marks are the means around their 10% and 90% points. Its count includes its share of the bonds, so a formally empty shell has one too.", "Energies are from the Fermi level, and states are counted down to −12 eV, or −17 for Pu 6d and Al 3p. A shell may have gaps between its marks, so its centre is a mean and needn't be a level. Weight in a distant band can pull a mark far out, and the centre too.", "In reality the 5f states of Pu are much changed by spin–orbit coupling and by correlation, which are left out, so their figures are only a rough guide.", "Densities of states are of both spins, and are converged to about 5%, except beside narrow peaks and in dips. Those at the Fermi level are averaged over about 0.1 eV, so beside a steep edge they take in its tail.", "The rest of the states lies in shells that aren't named, such as most elements' outer s, or in no orbital, as between the atoms. Most metals' empty p shells aren't projected on, so their neighbours' counts and shares take in part of that weight.", "The d shell of Pu is wide enough to take in part of the neighbours' states, so its weight in the filled states and at the Fermi level can be too high.", "The remaining notes are on the crystal's structure and ground state.", "A real form can lie above another if it is made at high pressure or temperature. DFT can also misrank two forms, as r²SCAN puts rutile above anatase, and hcp Co above bcc.", "A partly filled 5f shell has several states in r²SCAN, and a calculation can end in one that is up to 0.1 eV per atom above the lowest, with another gap and another ranking of the magnetic orders. In our tests, r²SCAN's volumes for metals with moments on plutonium ran from 6% too small to 10% too large.", "The ground state's moments on plutonium are the spins alone, without the orbital moments that spin–orbit coupling brings. The real moments on plutonium, and their order, may be quite different, and in many such metals they vanish.", "DFT can miss strong correlation in the 5f bands of plutonium, so the real states at the Fermi level may be quite different.", "r²SCAN can give a metal moments that are too large, or that the real one lacks, and can choose the wrong order."], "caution": "The crystal's structure or ground state is in some doubt; see the notes after the results.", "structure": {"cell": {"a": 4.257}, "sites": [["Pu", "1a", 0, 0, 0], ["Al", "3c", 0, 0.5, 0.5]], "relaxed_in": "r²SCAN", "starting_structure": "a calculated one from the Materials Project"}, "values": {"filled_shells": {"Pu 6d": {"electrons_per_atom": 3.3, "centre_eV": -2.61, "lower_mark_eV": -5.9, "upper_mark_eV": -0.6}, "Pu 5f": {"electrons_per_atom": 5.4, "centre_eV": -0.86, "lower_mark_eV": -1.6, "upper_mark_eV": -0.2}, "Al 3p": {"electrons_per_atom": 1.7, "centre_eV": -2.7, "lower_mark_eV": -6.5, "upper_mark_eV": -0.7}}, "states_at_the_fermi_level_per_eV_per_atom": 0.8, "mean_states_per_eV_per_atom_in_ranges_from_the_fermi_level": {"−1.5 to 0 eV": 1.28, "−0.3 to 0 eV": 0.88, "0 to 0.3 eV": 0.83, "0 to 1.5 eV": 0.54}, "shares_at_the_fermi_level_percent": {"Pu 5f": 67, "Al 3p": 18, "Pu 6d": 12, "the rest": 3}, "states_at_the_fermi_level_per_eV_per_atom_of_its_element": {"Pu 6d": 0.4, "Pu 5f": 2.14, "Al 3p": 0.19}}, "ground_state": {"method": "r²SCAN", "program": "our DFT code", "energy_above_hull_meV_per_atom": 19, "magnetic_order": "antiferromagnetic"}, "notes_on_the_results": {"notes": ["Within 1.5 eV of the Fermi level the density of states, per eV and atom and averaged over about 0.1 eV, is highest (1.82) at −1.30 eV. It stays above half of that from −1.73 to −1.07 eV, which reaches beyond those 1.5 eV. Within 1.5 eV of the Fermi level it is lowest (0.33) at +0.75 eV.", "The remaining notes are on the crystal's structure and ground state.", "The crystal lies 19 meV per atom above another structure of this formula, one from the Materials Project in space group R-3m.", "In its magnetic order, a distortion strains the crystal by up to 1.1%, which is averaged out in the structure that is given.", "Spin–orbit coupling takes the ground state's density of states at the Fermi level from 0.80 to 0.97 per eV per atom. So large a change may come from a sharp peak, and is then unreliable."]}, "run_times": {"this_property": ["Our DFT code, r²SCAN single point with density of states (8 atoms, 288 k-points, 1,815-point k-mesh for the density of states, spin-polarised): 22 s on 16 vCPUs (AMD EPYC)."]}}